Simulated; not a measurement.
{"formula": "La2RuRh3", "space_group": "P6_3/mmc", "property": "optical response and colour of a metal", "method": {"name": "r²SCAN", "program": "dft", "known_error": "In our tests on 21 metals, its reflectance near 633 nm missed the measured one by 4 percentage points in the median, but by 19 to 28 in copper, TiN and AuAl₂, and in an earlier test by 38 in VN."}, "notes": ["The spectrum is that of independent particles, without local fields or spin–orbit coupling. The free electrons' damping isn't calculated, but taken as 0.1 eV. The transitions between bands are smeared by 0.1 eV, and their lifetimes, which would smooth peaks and dips, are left out.", "A reflectance is a flat surface's at normal incidence, and the colour is that of its mirror reflection in daylight. They and ε are means over polarisations. The film is free-standing and has that mean ε, and the sunlight is AM1.5G. The sphere is far smaller than the wavelength, and a value for a range is a mean over photon energy.", "r²SCAN misplaces the f levels of La, so the transitions from or to them are unreliable.", "The lowest plasmon is taken as the first energy at which ε₁ rises through zero with an ε₂ under 2, or under 5 if that zero is sharp. The strongest peak of energy loss can lie far higher. Over 8 eV ε₁ often grazes zero, so the plasmon can be many eV wide, and another zero could have counted. Its energy hasn't been tested against measurement."], "values": {"unscreened_plasma_energy_of_free_electrons_eV": 3.11, "least_unscreened_plasma_energy_over_polarisations_eV": 2.25, "polarisation_of_plasmon_and_onset": "along c", "lowest_plasmon_eV": 10.51, "interband_onset_eV": null, "reflectance_percent": {"450 nm": 61, "550 nm": 59, "633 nm": 60, "650 nm": 60}, "permittivity_at_633_nm": {"ε1": 0.72, "ε2": 31}, "interband_ε2": {"0.5 eV": 50, "0.75 eV": 63, "1 eV": 62, "1.25 eV": 48, "1.5 eV": 41, "2 eV": 30, "3 eV": 21, "5 eV": 9.1}, "colour_CIELAB": {"L*": 82, "a*": 1, "b*": -1, "C*": 2}, "sunlight_absorbed_by_an_opaque_piece_percent": 37, "daylight_through_a_10_nm_film_percent": 14, "width_of_hyperbolic_range_eV": 0.0, "absorption_of_a_small_sphere_in_water_um2_per_um3": {"400 to 700 nm": 9.8, "700 to 1350 nm": 3.3}, "mean_interband_ε2_from_800_to_2500_nm": 53}, "structure": {"cell": {"a": 5.434, "c": 8.787}, "sites": [["La", "4f", "1/3", "2/3", 0.0684], ["Ru", "2a", 0, 0, 0], ["Rh", "6h", 0.8348, 0.6696, 0.25]], "relaxed_in": "r²SCAN", "starting_structure": "a guess, made by putting other elements into a known structure and scaling its cell"}, "ground_state": {"method": "r²SCAN", "program": "dft", "energy_above_hull_meV_per_atom": 86, "magnetic_order": "none"}, "notes_on_the_results": {"notes": ["The free electrons' plasma energy is 3.11 eV (2.3 across c and 4.3 along c). The plasmon is given for light polarised along c, where the crystal conducts best. That polarisation's ε₁ first rises through zero at 0.53 eV, but with an ε₂ of 61 that is too damped to count as a plasmon. The lowest zero that is sharp, or has little loss, is the plasmon at 10.51 eV.", "Up to 8 eV, the mean ε₂ of the transitions between bands has a local peak of 65 at 0.9 eV. For light polarised along c, the ε₂ of the transitions between bands is already over 1 at 0.3 eV, the lowest energy that is looked at, so no onset is given. A clear window, in which it stays under 1 just above the plasmon, is looked for only where the plasmon lies under 5 eV.", "At 633 nm, by axis, ε is 3.7 + 31i across c and −5.2 + 32i along c. Depending on the polarisation, it reflects 59% across c and 64% along c, a contrast of 5 points.", "The absorption of a small sphere of it in water has no strong, clear peak between 0.5 and 5 eV, but rises to 52 μm² per μm³ by 5 eV. The sphere's plasmon needs ε₁ near −3.5 and a small ε₂.", "From 1.52 eV to 2.55 eV, ε₁ is negative for one polarisation and positive for another, and that is the widest of several such stretches. But to count as hyperbolic it has to be larger in size than ε₂ in both, and no such range is 0.05 eV wide. Within that stretch it comes nearest at 2.28 eV, where ε is 3.7 + 29i across c and −5.6 + 27i along c."]}, "run_times": {"this_property": ["r²SCAN single point with independent-particle optics (12 atoms, 320 k-points, 244 bands, k·p interpolation between the k-points): 4.0 min on 4 vCPUs (AMD EPYC)."]}}